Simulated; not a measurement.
{"formula": "RbSO2F", "space_group": "P2_1/m", "property": "electronic permittivity and Born charges", "method": {"name": "HSE06 perturbation theory, with the ions held, on the structure from r²SCAN", "program": "dft", "known_error": "In our tests of HSE06 on 19 crystals without moments, the electronic permittivity was typically 2% from the measured one, and at worst 35% too low."}, "notes": ["The indices and the reflectance, at normal incidence, hold well below the gap and above the vibrations, and the polarisability is by Clausius and Mossotti's relation. A single permittivity is a mean over directions, and the single index and the reflectance follow from the mean electronic permittivity. The principal indices are listed lowest first, and the birefringence is their spread.", "Tensors have x along a and y in the plane of a and b, and a Born tensor is that of the atom at its site's listed position, with a row for each direction of the field.", "The structure's stability wasn't tested in HSE06.", "The remaining notes are on the crystal's structure and ground state.", "The gap in r²SCAN is typically 20 to 30% too narrow, by our tests."], "values": {"electronic_permittivity": 2.16, "refractive_index": 1.47, "principal_refractive_indices": [1.423, 1.486, 1.497], "birefringence": 0.075, "reflectance_below_the_gap": 0.036, "electronic_polarisability_Å3_per_formula_unit": 6.37, "electronic_permittivity_tensor": [[2.18, 0, 0.07], [0, 2.24, 0], [0.07, 0, 2.05]], "born_charges_e": [{"site": "Rb", "mean": 1.24, "tensor": [[1.26, 0, 0.04], [0, 1.25, 0], [0.01, 0, 1.22]]}, {"site": "S", "mean": 2.25, "tensor": [[2.28, 0, 0.51], [0, 2.84, 0], [0.44, 0, 1.64]]}, {"site": "O", "mean": -1.18, "tensor": [[-0.7, -0.24, -0.17], [0.06, -1.73, -0.75], [0.04, -0.31, -1.12]]}, {"site": "F", "mean": -1.13, "tensor": [[-2.13, 0, -0.22], [0, -0.64, 0], [-0.53, 0, -0.62]]}]}, "structure": {"cell": {"a": 4.78, "b": 5.918, "c": 7.058, "beta": 106.19}, "sites": [["Rb", "2e", 0.1623, 0.25, 0.2852], ["S", "2e", 0.3966, 0.25, 0.8243], ["O", "4f", 0.3308, 0.0447, 0.7026], ["F", "2e", 0.7831, 0.25, 0.8737]], "relaxed_in": "r²SCAN", "starting_structure": "a calculated one from the Materials Project"}, "ground_state": {"method": "r²SCAN", "program": "dft", "energy_above_hull_meV_per_atom": 53, "magnetic_order": "none"}, "run_times": {"this_property": ["HSE06 single point (10 atoms, 18 k-points): 6 s on 16 vCPUs (Intel Xeon).", "HSE06 DFPT permittivity and Born charges with their ground state (10 atoms, 18 k-points, further k-points of its own for the field's response): 33 s on 16 vCPUs (AMD EPYC).", "Together these used 10 vCPU-minutes."]}}